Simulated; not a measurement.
{"formula": "ZrAl3", "space_group": "I4/mmm", "property": "relaxed structure and ground state", "method": {"name": "PBE", "program": "dft", "in_general": "The crystal is relaxed with density functional theory in a plane-wave PAW code, using PBE, a GGA functional, with spin. DFT starts from a learned potential's guess (PET-MAD or PET-OMat) where that lies near the starting structure, and from the starting structure too where the guess goes far. A few collinear magnetic orders are tried wherever a moment survives, and the relaxation keeps the starting symmetry unless such an order lowers it. All this is at 0 K, for perfectly ordered crystals, without zero-point energy, spin–orbit coupling, a Hubbard U or long-range dispersion forces."}, "values": {"volume_Å3_per_atom": 17.46, "density_g_per_cm3": 4.09, "formation_energy_eV_per_atom": -0.489, "band_gap_eV": 0.0, "magnetic_order": "none"}, "structure": {"cell": {"a": 4.016, "c": 17.328}, "sites": [["Zr", "4e", 0, 0, 0.119], ["Al", "4c", 0, 0.5, 0], ["Al", "4d", 0, 0.5, 0.25], ["Al", "4e", 0, 0, 0.3748]], "relaxed_in": "PBE", "starting_structure": "a measured one from the Crystallography Open Database", "before_relaxation": {"space_group": "I4/mmm", "cell": {"a": 3.999, "c": 17.283}, "sites": [["Zr", "4e", 0, 0, 0.1189], ["Al", "4c", 0, 0.5, 0], ["Al", "4d", 0, 0.5, 0.25], ["Al", "4e", 0, 0, 0.375]]}}, "measured": ["Measured at an unlisted temperature: a = 3.999 Å and c = 17.283 Å (Ma et al., Acta Crystallographica B, 1992; COD 2100751). The relaxed volume is 1.1% larger. In the measured cell, the relaxed fractional coordinates put every atom within 0.01 Å of its measured place."], "notes_on_the_results": {"notes": ["Relaxed ZrAl₃: space group I4/mmm, 8 atoms in the primitive cell, 17.46 Å³ per atom, 4.09 g/cm³", "Neighbours: Zr has 12 Al (4 at 2.84, 4 at 2.88 and 4 at 3.03 Å) [cuboctahedron]. Al1 has 8 Al (4 at 2.84 and 4 at 2.96 Å) and 4 Zr at 2.88 Å [cuboctahedron]. Al2 has 8 Al (4 at 2.84 and 4 at 2.95 Å) and 4 Zr at 3.03 Å [cuboctahedron]. Al3 has 4 Zr at 2.84 Å and 8 Al (4 at 2.95 and 4 at 2.96 Å) [cuboctahedron].", "Formation energy: −0.489 eV per atom, from hcp Zr (space group P6_3/mmc) and fcc Al (space group Fm-3m).", "Magnetism: no moments survive from a start with parallel spins.", "Band gap (PBE): none, so it is a metal. Its electrons could fill whole bands, but these overlap the next by at least 1.92 eV. The density of states at the Fermi level, averaged over about 0.1 eV, is 0.26 per eV per atom."]}, "run_times": {"this_calculation": ["PBE single point, 4 runs (8 atoms): from 3 s (243 k-points, light settings) to 11 s (576 k-points) on 4 vCPUs, summing to 23 s.", "PBE relaxation (8 atoms, 243 k-points, 6 steps): 9 s on 4 vCPUs (Intel Xeon).", "PBE single point with band energies (8 atoms, 400 k-points, bands at 157 k-points): 7 s on 4 vCPUs (AMD EPYC).", "Together these used 2.6 vCPU-minutes."]}}